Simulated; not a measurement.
{"formula": "MnTh2N3", "space_group": "Immm", "property": "altermagnetism and spin splitting", "method": {"name": "r²SCAN", "program": "dft", "known_error": "Its classing of a given order agreed with a second analysis for all 137 antiferromagnets in our tests, so it is as sure as the calculated order and structure."}, "notes": ["The values leave out spin–orbit coupling.", "The remaining notes are on the crystal's structure and ground state.", "r²SCAN can give a metal moments that are too large, or that the real one lacks, and can choose the wrong order."], "values": {"is_altermagnet": false, "largest_spin_moment_within_a_sphere_μB": 2.39}, "structure": {"cell": {"a": 3.561, "b": 3.805, "c": 12.781}, "sites": [["Mn", "2a", 0, 0, 0], ["Th", "4i", 0, 0, 0.3546], ["N", "2d", 0.5, 0, 0.5], ["N", "4i", 0, 0, 0.1633]], "relaxed_in": "r²SCAN", "starting_structure": "a calculated one from the Materials Project"}, "ground_state": {"method": "r²SCAN", "program": "dft", "energy_above_hull_meV_per_atom": 0, "magnetic_order": "antiferromagnetic"}, "notes_on_the_results": {"notes": ["In the calculated order, spins are parallel out to 3.56 Å, and opposed in all of the Mn–Mn pairs at 3.80 Å and in all at 5.21 Å. The real crystal's pattern can be another.", "It isn't an altermagnet, since a translation takes one spin's atoms to the other's, which makes the two spins' bands the same at every k-point. None of the orders that were searched is one."]}}